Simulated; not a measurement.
{"formula": "Ti3AuZn2", "space_group": "P4/mmm", "property": "magnetic ground state among collinear orders", "method": {"name": "r²SCAN", "program": "dft", "known_error": "On metals with no moment on V to Ni or in an f shell in our tests, it told rightly whether a magnet has a net moment or is an antiferromagnet in 4 of 7, gave moments to 7 of 18 that have no magnetic order, and made weak magnets' moments several times too large. Its competing phases and elements may have used any of our builds. Put on one zero, their energies agreed within 0.13 meV per atom in nine of ten, but about one magnetic run in fifty ended in another state."}, "notes": ["The moments are spins alone, and a site's is that within a sphere whose radius is about 0.4 of its atom's shortest bond.", "A label such as Ti1 counts that element's sites, in the structure's order.", "The values with spin–orbit coupling rest on a further run, with no atom moved and the spins started along c. All the others leave it out.", "r²SCAN can give a metal moments that are too large, or that the real one lacks, and can choose the wrong order."], "caution": "Some of these results are doubtful; see the notes after them.", "values": {"magnetic_order": "antiferromagnetic", "kind_of_order_is_decided_in_this_method": false, "net_moment_μB_per_formula_unit": 0.0, "site_moments_μB": {"Ti1": [0.79, -0.79], "Ti2": [0.76, -0.76]}, "with_spin_orbit": {"sizes_of_spin_moments_μB": {"Ti": 0.78}}, "without_it_on_the_same_k_points": {"sizes_of_spin_moments_μB": {"Ti": 0.78}}, "list_of_orders": [{"order": "the ground state's order (spins opposed in none of the Ti1–Ti1 pairs at 2.84 Å, all of the Ti1–Ti2 pairs at 3.84 Å and all of the Ti2–Ti2 pairs at 4.12 Å)", "energy_meV_per_magnetic_atom": -9.6}, {"order": "spins opposed in none of the Ti1–Ti1 pairs at 2.84 Å, half of the Ti1–Ti2 pairs at 3.84 Å and all of the Ti2–Ti2 pairs at 4.12 Å", "energy_meV_per_magnetic_atom": -7.6}, {"order": "spins opposed in none of the Ti1–Ti1 pairs at 2.84 Å, all of the Ti1–Ti2 pairs at 3.84 Å and none of the Ti2–Ti2 pairs at 4.12 Å", "energy_meV_per_magnetic_atom": -5.7}, {"order": "parallel spins", "energy_meV_per_magnetic_atom": 0}, {"order": "spins opposed in all of the Ti1–Ti1 pairs at 2.84 Å (0.2 μB on only 1/3 of the Ti)", "energy_meV_per_magnetic_atom": 100}]}, "structure": {"cell": {"a": 2.858, "c": 11.683}, "sites": [["Ti", "1a", 0, 0, 0], ["Ti", "2g", 0, 0, 0.3255], ["Au", "1d", 0.5, 0.5, 0.5], ["Zn", "2h", 0.5, 0.5, 0.1635]], "relaxed_in": "r²SCAN", "starting_structure": "a calculated one from the Alexandria database"}, "ground_state": {"method": "r²SCAN", "program": "dft", "energy_above_hull_meV_per_atom": 41}, "notes_on_the_results": {"notes": ["By their coarse meshes of k-points, the list's energies can be several meV off.", "The magnetic order is undecided, since the lowest states are too close to rank with confidence. One of them has a net moment of 0.9 μB per formula unit, and the values are for another. Spins are parallel out to 2.86 Å, and opposed in all of the Ti1–Ti2 pairs at 3.80 Å and in none of the Ti1–Ti1 pairs at 4.04 Å. The spins form alternating (001) layers, 3.8 to 4.1 Å apart.", "This is the lowest state found from 14 collinear starts. The list's distances and energies, per Ti, are from rougher runs with fewer k-points, on the structure relaxed from parallel spins. With the two compared states relaxed and with the full k-points, this state lies 8.8 meV per Ti below parallel spins. The list leaves out further states, from −5.2 up."]}}